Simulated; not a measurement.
{"formula": "Sr2Pd3AuZn4", "space_group": "P-4m2", "property": "relaxed structure and formation energy", "method": {"name": "r²SCAN", "program": "dft", "known_error": "On alloys and other crystals with few anions or none in our tests, it missed measured formation enthalpies by 0.05 eV per atom and volumes by 1.5% on average. Its competing phases and elements may have used any of our builds. Put on one zero, their energies agreed within 0.13 meV per atom in nine of ten, but about one magnetic run in fifty ended in another state."}, "notes": ["A learned potential took the relaxation's first steps, and DFT finished it. No distortion of lower symmetry was looked for, except any that an order of spins or orbitals brings, so the crystal may be unstable against one.", "The values with spin–orbit coupling rest on a further run, with no atom moved. All the others leave it out.", "The hull is built from a list of measured and predicted phases of these elements, in the same method. Most of those were relaxed by a learned potential and then loosely by DFT, which in a few left the potential's cell as it was.", "In our tests the cohesive energies of 22 transition metals missed by 0.4 eV per atom on average, and a compound carries its elements' errors in proportion.", "The states at the Fermi level are averaged over about 0.1 eV.", "A label such as Pd1 counts that element's sites, in the structure's order.", "Our list of phases has no other structure of this formula, so none was compared."], "values": {"formation_energy_eV_per_atom": -0.574, "energy_above_hull_meV_per_atom": 46, "cohesive_energy_eV_per_atom": 3.09, "band_gap_eV": 0.0, "states_at_fermi_level_per_eV_per_atom": 0.35, "unenhanced_sommerfeld_coefficient_mJ_per_K2_per_mol_of_atoms": 0.83, "density_g_per_cm3": 7.88, "volume_Å3_per_atom": 20.08, "magnetic_order": "none", "formation_energy_with_spin_orbit_eV_per_atom": -0.573, "band_gap_with_spin_orbit_eV": 0.0, "states_at_fermi_level_with_spin_orbit_per_eV_per_atom": 0.36, "dimensions_of_bonding": 3, "is_polar": false, "nearest_neighbours_Å": {"Pd–Zn": 2.52, "Au–Zn": 2.59, "Sr–Pd": 3.36}, "neighbours": {"Sr": "6 Pd (2 at 3.36 and 4 at 3.41 Å), 2 Au at 3.36 Å and 8 Zn (4 at 3.36 and 4 at 3.39 Å)", "Pd1": "4 Zn at 2.59 Å, 4 Au at 3.15 Å and 4 Sr at 3.36 Å [distorted cuboctahedron]", "Pd2": "5 Zn (1 at 2.52 and 4 at 2.54 Å) and 4 Sr at 3.41 Å", "Au": "4 Zn at 2.59 Å, 4 Pd at 3.15 Å and 4 Sr at 3.36 Å [distorted cuboctahedron]", "Zn1 and Zn2": "4 Pd at 2.54 Å, 4 Zn at 3.15 Å and 4 Sr at 3.39 Å", "Zn3": "3 Pd (1 at 2.52 and 2 at 2.59 Å), 2 Au at 2.59 Å and 4 Sr at 3.36 Å"}, "shortest_distances_of_other_pairs_Å": {"Pd–Pd": 3.99}, "lowest_mixture_of_other_formulas": [{"formula": "SrPd2Zn3", "space_group": "P6/mmm", "share_of_atoms": 0.6, "formation_energy_eV_per_atom": -0.561, "structure_is_by_analogy": true}, {"formula": "SrAu", "space_group": "P2_1/m", "share_of_atoms": 0.2, "formation_energy_eV_per_atom": -0.822, "structure_is_from": "the Materials Project"}, {"formula": "PdZn", "space_group": "P4/mmm", "share_of_atoms": 0.2, "formation_energy_eV_per_atom": -0.596, "structure_is_from": "the Materials Project"}], "energy_above_that_mixture_meV_per_atom": 46}, "structure": {"cell": {"a": 4.449, "c": 10.145}, "sites": [["Sr", "2g", 0, 0.5, 0.2484], ["Pd", "1a", 0, 0, 0], ["Pd", "2g", 0, 0.5, 0.6208], ["Au", "1b", 0.5, 0.5, 0], ["Zn", "1c", 0.5, 0.5, 0.5], ["Zn", "1d", 0, 0, 0.5], ["Zn", "2g", 0, 0.5, 0.8694]], "relaxed_in": "r²SCAN", "before_relaxation": {"source": "a calculated one from the Alexandria database", "space_group": "P-4m2", "cell": {"a": 4.559, "c": 10.023}, "sites": [["Sr", "2g", 0, 0.5, 0.2472], ["Pd", "1a", 0, 0, 0], ["Pd", "2g", 0, 0.5, 0.618], ["Au", "1b", 0.5, 0.5, 0], ["Zn", "1c", 0.5, 0.5, 0.5], ["Zn", "1d", 0, 0, 0.5], ["Zn", "2g", 0, 0.5, 0.8714]]}}, "notes_on_the_results": {"notes": ["The formation energy is relative to fcc Sr (ferromagnetic in r²SCAN, unlike the real metal; the moments lower that metal by about 8 meV per Sr atom), fcc Pd (ferromagnetic in r²SCAN, unlike the real metal; the moments lower that metal by about 10 meV per Pd atom), fcc Au and hcp Zn.", "No lower state came from starting with parallel spins."]}, "run_times": {"relaxation_and_ground_state": ["The learned potential PET-MAD, first guess at the structure, which DFT may not use (10 atoms): 9 s on 4 vCPUs (Intel Xeon).", "r²SCAN single point, 5 runs (10 atoms): from 14 s (75 k-points, spin-polarised) to 23 s (432 k-points) on 4 vCPUs (AMD EPYC), summing to 91 s.", "r²SCAN relaxation (10 atoms, 196 k-points, 5 steps): 12 s on 16 vCPUs (AMD EPYC).", "r²SCAN single point with band energies (10 atoms, 256 k-points, bands at 115 k-points): 15 s on 16 vCPUs (AMD EPYC).", "r²SCAN single point with density of states (10 atoms, 147 k-points, 1,176-point k-mesh for the density of states): 14 s on 16 vCPUs (AMD EPYC).", "r²SCAN+SOC single point with density of states (10 atoms, 147 k-points, 1,176-point k-mesh for the density of states): 47 s on 16 vCPUs (AMD EPYC).", "Together these used 30 vCPU-minutes."]}}